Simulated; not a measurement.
{"formula": "Sc6P2SeS3", "space_group": "C2/m", "property": "band gap", "method": {"name": "HSE06, without phonons or spin–orbit coupling", "program": "dft", "known_error": "In our tests HSE06 closed several narrow gaps, of up to 0.3 eV, and an optical one of 0.75 eV. A zero can also be false where the real crystal has a lower symmetry."}, "notes": ["The calculation keeps the crystal's symmetry, so it could miss a gap that needs orbitals or charges to order, or atoms to pair."], "structure": {"cell": {"a": 16.311, "b": 3.737, "c": 7.499, "beta": 103.15}, "sites": [["Sc", "4i", 0.1696, 0, 0.5783], ["Sc", "4i", 0.1721, 0, 0.0991], ["Sc", "4i", 0.4951, 0, 0.7315], ["P", "4i", 0.3331, 0, 0.6655], ["Se", "2a", 0, 0, 0], ["S", "2c", 0, 0, 0.5], ["S", "4i", 0.3361, 0, 0.1643]], "relaxed_in": "r²SCAN", "starting_structure": "a calculated one from the Alexandria database"}, "values": {"band_gap_eV": 0.0}, "ground_state": {"method": "r²SCAN", "program": "dft", "energy_above_hull_meV_per_atom": 16, "band_gap_eV": 0.0, "magnetic_order": "none"}, "run_times": {"this_property": ["HSE06 single point with band energies (12 atoms, 80 k-points, bands at 10 k-points): 29 s on 16 vCPUs (AMD EPYC)."]}}